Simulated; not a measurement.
{"property": "adsorption energy beyond DFT", "adsorbate": "H2O", "adsorbate_name": "water", "adsorbate_formula": "H2O", "surface": "bare Ru(0001)", "series": ["Adsorption of the hydrides of C, N, O and F on bare Ru(0001), changing the element", "Adsorption of the hydrides of group 16 on bare Ru(0001), changing the element", "Adsorption of water and the alcohols, ROH, on bare Ru(0001), changing the group R", "Adsorption of oxidants on bare Ru(0001), changing the oxidant", "Adsorption of H2O on the close-packed faces of bare metals, changing the metal", "Adsorption of H2O on the metals, nitrides and oxides that meet in selective deposition, changing the surface", "Adsorption of H2O on Ru(0001), changing how the surface is ended"], "definition": "The energy of the slab with one adsorbate, less those of the relaxed clean slab and the free adsorbate, so that a negative one means binding. It has no zero-point, thermal or spin–orbit term.", "slab": "The slab was cut from the bulk crystal, with 4 atomic layers. The lowest 2 are held at the bulk's places. Its cell has 64 Ru, and one adsorbate on one side, which is 0.99 per nm².", "structures": "A value beyond DFT is from single points on r²SCAN+rVV10's lattice and structures, and not at its own minimum. The structure with the adsorbate is the lowest found in which it stays whole, from poses that learned potentials proposed. Its O is bonded to 1 Ru of the surface.", "methods": {"RPA": "Exact exchange and the RPA's correlation on PBEsol's orbitals, with PAW, cutoffs of 570 eV for the orbitals and 200 eV for the response, and the DFT code's own corrections for that cutoff and for the mesh. It takes the whole slab, without spin, in a cell 22 Å high, with a shifted 2×2 mesh, and the free adsorbate in a box. The slab has Fermi–Dirac smearing of 0.1 eV.", "the functionals": "Plane-wave PAW DFT, with a dipole correction and Gaussian smearing of 0.2 eV, extrapolated to none. r²SCAN+rVV10 relaxed the slabs at a cutoff of 570 eV with a shifted 2×2 mesh, and their energies are single points with a shifted 3×3 mesh. rev-vdW-DF2, vdW-DF2 and RPBE each relaxed the lowest structure and its references again, with no search of its own (so a looser form may be lower in it) and with the slab scaled to its own lattice, at 510 eV (570 for vdW-DF2). The free adsorbate is in a box, at Γ with 0.01 eV of smearing. The DFT code's cutoffs are the middle of a smooth edge, and its single points have its search for lower electronic states. The slab's runs have no spin."}, "known_errors": {"beyond DFT": "Against 16 measured energies of NH₃ and small organic molecules on Cu, Ag, Au and Pt, RPA erred by 0.12 eV (18%) on average, and missed our marks for changes between like cases; r²SCAN+rVV10 erred by 0.22 eV (31%) in the same cases. In tests of convergence alone, a finer mesh or a higher response cutoff moved the RPA by 0.01 eV (1%) on average.", "the functionals": "Against 16 measured energies of NH₃ and small organic molecules on Cu, Ag, Au and Pt, r²SCAN+rVV10 failed our check. It missed them by 0.22 eV on average (31% of their mean), always binding too strongly, and changes between like cases by 0.22 eV (42%). The other methods' errors in the energies were 11% in rev-vdW-DF2, 34% in vdW-DF2 and 55% in RPBE (4 cases). Against the RPA on its own structures, on Cu, Ru, Mo and TiN, r²SCAN+rVV10 bound molecules more strongly by 0.42 eV on average (44%, in 38 cases), and atoms and radicals by 0.45 eV (12%, in 17). rev-vdW-DF2 did so by 21% and 13%. In 70 random cases, two searches that were at least as thorough as this one differed by over 0.05 eV in five (by up to 1.2 eV, or about 50%), and in a sixth only one of them found a minimum with the molecule whole. So a lower structure is missed in a few per cent or more. In 25 cases, 1.3 to 2 times the area moved the energy by 0.02 eV on average (1%), and 0.19 at most. On ten metallic faces two more held layers moved CO's and O's energies by 0.06 eV on average (2%), and by 0.13 at most."}, "adsorption_energy_eV": {"RPA": -0.46, "r²SCAN+rVV10": -0.74, "rev-vdW-DF2": -0.61, "vdW-DF2": -0.44, "RPBE": -0.21}, "agreement": "All the methods agree on the sign.", "structure": {"about": "In Å, from the slab's nearest atom, with z along the outward normal.", "cell_ang": [[10.788, 0.0, 0.0], [-5.394, 9.343, 0.0], [0.0, 0.0, 23.0]], "adsorbate": ["O 0.01 -0.01 2.26", "H -0.08 0.92 2.51", "H -0.82 -0.43 2.51"], "nearest_atoms_of_the_slab": ["Ru 0.00 0.00 0.00", "Ru -1.36 2.36 -0.04", "Ru -2.72 0.00 -0.04", "Ru -1.36 -2.36 -0.04", "Ru 1.36 2.36 -0.04", "Ru 1.35 -2.36 -0.04", "Ru 2.72 0.00 -0.04", "Ru -4.04 -2.33 -0.03", "Ru 0.00 4.66 -0.03", "Ru 0.00 -1.56 -2.08"]}, "run_times": ["the RPA on PBEsol's orbitals, in the DFT code, 2 runs (64 to 67 atoms): 150 to 158 s each on one H200.", "the RPA on PBEsol's orbitals, for the free adsorbate, in the DFT code (3 atoms): 14 s on one H200."]}